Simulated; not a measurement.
{"formula": "RaCaMgBi2", "space_group": "Cmc2_1", "property": "Bader charges", "method": {"name": "r²SCAN+rVV10, with Bader's analysis of the density", "program": "our DFT code", "known_error": "In our tests on over 100 crystals, our DFT code's and VASP's mean charges of an element differed by 0.01 e in the median, and by about 0.3 e at most, in perchlorates, where our DFT code's match a calculation with all the electrons."}, "notes": ["A Bader charge is not an oxidation state: in a salt it's usually smaller, and in an alloy it also counts how the atoms share the space.", "Our own script averages the atoms' charges, and gives any maximum of the density on a bond between two like atoms of a non-metal or metalloid to those atoms.", "The values leave out spin–orbit coupling.", "The remaining notes are on the crystal's structure and ground state.", "Nearly all the compounds of Ra from which the hull is built are copies of like elements' compounds, so a missing competing phase is likelier than usual.", "The ground state's two gaps alone don't show whether spin–orbit coupling has inverted the bands.", "Without spin–orbit coupling, the gap in r²SCAN+rVV10 of a compound of Pb, Bi or Po can be far wider than the real one, as it is in PbTe and Bi₂Te₃.", "With spin–orbit coupling a gap in r²SCAN+rVV10 is usually too narrow, unless the bands are inverted, so it needn't be nearer the real one than the gap without."], "structure": {"cell": {"a": 4.888, "b": 19.38, "c": 7.575}, "sites": [["Ra", "4a", 0, 0.1979, 0], ["Ca", "4a", 0, 0.0191, 0.2872], ["Mg", "4a", 0, 0.4087, 0.1147], ["Bi", "4a", 0, 0.1617, 0.5125], ["Bi", "4a", 0, 0.4427, 0.5047]], "relaxed_in": "r²SCAN+rVV10", "starting_structure": "a guess, made by putting other elements into another crystal's structure, with its cell estimated from like compounds, by learned potentials and a fit to DFT's volumes"}, "values": {"mean_charges_e": {"Ra": 1.32, "Ca": 1.38, "Mg": 1.46, "Bi": -2.08}, "mean_basin_volumes_Å3": {"Ra": 36.3, "Ca": 15.9, "Mg": 8.8, "Bi": 59.2}}, "ground_state": {"method": "r²SCAN+rVV10", "program": "our DFT code", "energy_above_hull_meV_per_atom": 0, "magnetic_order": "none"}, "run_times": {"this_property": ["Our DFT code, r²SCAN+rVV10 single point with Bader charges (10 atoms, 135 k-points): 83 s on 4 vCPUs (Intel Xeon)."]}}